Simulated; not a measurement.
{"formula": "Ca2Cu3O5", "space_group": "Cmmm", "property": "relaxed structure and formation energy", "method": {"name": "r²SCAN", "program": "dft", "known_error": "On oxides and halides in our tests, it missed measured formation enthalpies by 0.07 eV per atom and volumes by 1% on average. Its competing phases and elements may have used any of our builds. Put on one zero, their energies agreed within 0.13 meV per atom in nine of ten, but about one magnetic run in fifty ended in another state."}, "notes": ["A learned potential took the relaxation's first steps, and DFT finished it. No distortion of lower symmetry was looked for, except any that an order of spins or orbitals brings, so the crystal may be unstable against one.", "The hull is built from a list of measured and predicted phases of these elements, in the same method. Most of those were relaxed by a learned potential and then loosely by DFT, which in a few left the potential's cell as it was.", "In our tests the cohesive energies of 22 transition metals missed by 0.4 eV per atom on average, and a compound carries its elements' errors in proportion.", "A label such as Cu1 counts that element's sites, in the structure's order.", "The formation energy is relative to fcc Ca, fcc Cu and O₂ molecules.", "Its gap is called direct or indirect in the zone of the magnetic cell, which is twice as large as the crystal's primitive cell and folds its bands.", "r²SCAN can choose the wrong magnetic order, or give one to a crystal that really has none."], "caution": "Some of these results are doubtful; see the notes after them.", "values": {"formation_energy_eV_per_atom": -1.74, "energy_above_hull_meV_per_atom": 28, "cohesive_energy_eV_per_atom": 4.75, "band_gap_eV": 0.66, "gap_is_direct": false, "least_direct_gap_eV": 1.14, "density_g_per_cm3": 4.96, "volume_Å3_per_atom": 11.74, "magnetic_order": "antiferromagnetic", "kind_of_order_is_decided_in_this_method": true, "net_moment_μB_per_formula_unit": 0.0, "dimensions_of_bonding": 3, "is_polar": false, "nearest_neighbours_Å": {"Cu–O": 1.9, "Ca–O": 2.48}, "neighbours": {"Ca": "8 O (2 at 2.48, 2 at 2.49 and 4 at 2.50 Å) [CaO₈ cube]", "Cu1": "4 O (2 at 1.91 and 2 at 1.93 Å) [CuO₄ square]", "Cu2": "4 O (1 at 1.90, 1 at 1.92 and 2 at 1.93 Å) [CuO₄ square]", "O1": "2 Cu at 1.93 Å (180° apart) and 4 Ca at 2.49 Å", "O2": "3 Cu (1 at 1.92 and 2 at 1.93 Å) and 2 Ca at 2.48 Å", "O3": "2 Cu at 1.90 and 1.91 Å (180° apart) and 4 Ca at 2.50 Å"}, "shortest_distances_of_other_pairs_Å": {"Cu–Cu": 2.72, "Ca–Cu": 3.14, "Ca–Ca": 3.19}, "lowest_mixture_of_other_formulas": [{"formula": "CaCu3O4", "space_group": "Pm-3n", "share_of_atoms": 0.64, "formation_energy_eV_per_atom": -1.402, "structure_is_from": "the Materials Project"}, {"formula": "Ca2CuO3", "space_group": "Immm", "share_of_atoms": 0.36, "formation_energy_eV_per_atom": -2.418, "structure_is_from": "the Materials Project"}], "energy_above_that_mixture_meV_per_atom": 28}, "structure": {"cell": {"a": 3.857, "b": 19.076, "c": 3.192}, "sites": [["Ca", "4i", 0, 0.1005, 0], ["Cu", "2c", 0.5, 0, 0.5], ["Cu", "4j", 0, 0.3004, 0.5], ["O", "2d", 0, 0, 0.5], ["O", "4j", 0, 0.2, 0.5], ["O", "4j", 0, 0.3999, 0.5]], "relaxed_in": "r²SCAN", "before_relaxation": {"source": "a calculated one, made by putting other elements into a structure from the Materials Project or the Crystallography Open Database and relaxing it with the learned potential PET-OMat", "space_group": "Cmmm", "cell": {"a": 3.903, "b": 19.195, "c": 3.239}, "sites": [["Ca", "4i", 0, 0.1, 0], ["Cu", "2c", 0.5, 0, 0.5], ["Cu", "4j", 0, 0.3004, 0.5], ["O", "2d", 0, 0, 0.5], ["O", "4j", 0, 0.1999, 0.5], ["O", "4j", 0, 0.3989, 0.5]]}}, "notes_on_the_results": {"notes": ["Through its 8 O, Ca shares faces with 2 Ca, edges with 3 Ca and 8 Cu, and corners with 6 Ca and 2 Cu. Through its 4 O, Cu1 shares edges with 8 Ca, and corners with 4 Cu (Cu–O–Cu 180°). Through its 4 O, Cu2 shares edges with 4 Ca and 2 Cu, and corners with 2 Ca and 3 Cu (Cu–O–Cu 179 to 180°).", "Learned potentials relaxed some other structures of this formula and put them higher, and DFT didn't calculate them, so one may still be lower. The nearest is in space group Immm, and is estimated to lie about 35 meV per atom higher.", "The relaxed crystal is itself among the listed phases, one built by analogy.", "Without a U, the gap in r²SCAN of a compound with moments on an open d shell can be several times too narrow."]}, "run_times": {"relaxation_and_ground_state": ["r²SCAN single point, 6 runs (10 atoms): from 12 s (80 k-points, spin-polarised) to 35 s (297 k-points, spin-polarised, light settings) on 4 vCPUs (AMD EPYC), summing to 1.9 min.", "r²SCAN single point, 9 runs (20 atoms, spin-polarised): from 9 s (120 k-points, light settings) to 17 s (192 k-points) on 16 vCPUs (AMD EPYC), summing to 1.8 min.", "r²SCAN relaxation, 3 runs (spin-polarised, 5 steps): from 13 s to 15 s (both of those: 10 atoms, 320 k-points) on 16 vCPUs (AMD EPYC), summing to 41 s.", "r²SCAN single point, 3 runs (spin-polarised): from 27 s to 34 s (both of those: 20 atoms, 120 k-points, light settings) on 16 vCPUs (AMD EPYC), summing to 91 s.", "r²SCAN single point (10 atoms, 80 k-points, spin-polarised): 11 s on 4 vCPUs (AMD EPYC).", "r²SCAN relaxation (10 atoms, 320 k-points, spin-polarised, 6 steps): 17 s on 16 vCPUs (AMD EPYC).", "r²SCAN single point with band energies, 3 runs (20 atoms, 192 k-points, spin-polarised): from 22 s (bands at 37 k-points) to 98 s (bands at 164 k-points) on 16 vCPUs, summing to 2.4 min.", "Together these used 1.9 vCPU-hours."]}}